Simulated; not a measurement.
{"material": "amorphous SiO₂/largely crystalline HfO₂ with an oxide layer of 50% Ac and 50% Zr", "family": "dipole layers between amorphous silica and largely crystalline hafnia", "design": {"dopant": "Zr", "codopant": "Ac", "share": 50}, "added_cations_1e14_per_cm2": {"Ac": 3.63, "Zr": 3.63}, "method": "Learned potentials made this structure. NEP89 quenched the two films, and PET-MAD relaxed them, and then, with every mass set to 25 u, melted the middle of the stack at 5000 K, held it at 3200 K for 4.5 ps, cooled it to 1400 K in 9 ps and then to 100 K, and relaxed it. r²SCAN at 500 eV (PAW, Γ point, dipole correction) then relaxed it for up to 12 steps, towards 0.12 eV/Å. Atoms tagged 0 stayed where the potentials put them, and those tagged 2 moved as one body. The undoped stacks' and crystalline oxides' values were calculated beforehand in the DFT code, with the same PAW files. A threshold shift is the vacuum step of a blank, which is the same stack with a layer of HfO₂, less this stack's.", "check_against_measurements": "This method missed its check: for six elements, differences between mean shifts were 0.32 V off, where 0.25 was allowed and predicting no change gives 0.44. That supports a large change's direction, and not its size. The other quantities are unchecked. No measured shift was compared for Ac. No measured shift was compared for Zr.", "limits": "There is no silicon channel, gate metal or fixed charge, and the layer was put at the interface by hand. The potentials have no explicit long-range electrostatics. PET-MAD's energies favour large dipoles more than r²SCAN's do, so it probably exaggerates differences between layers. The slab's free faces can set its gap. The melt's height is fixed by an assumed volume for each oxide, which the added thickness mostly repeats.", "note": "This is one small glass. Its step scatters from glass to glass by 0.6 to 1.2 V, depending on the layer, so only the mean of many is a prediction. A state's shares are as the DFT code divides it among the atoms, and another division would give other shares.", "zero_of_the_shifts": "The blank only adds HfO₂ to HfO₂, which should shift nothing, yet its vacuum step lies 0.26 ± 0.05 V from that of the stack with no layer, for an unknown cause. So the zero of these shifts is unsure by about that much, and those from the blank were mostly more negative than the measured ones.", "threshold_shift_of_all_cells_V": {"mean": -0.488, "standard_error": 0.071, "cells": 126, "mean_from_the_stack_with_no_layer": -0.225}, "r2SCAN": {"vacuum_step_hafnia_less_silica_eV": -1.256, "slab_gap_eV": 3.9, "highest_filled_state_shares": {"O": 0.96, "Si": 0.0, "Hf": 0.04, "Ac": 0.0, "Zr": 0.0}, "lowest_empty_state_shares": {"O": 0.39, "Si": 0.0, "Hf": 0.4, "Ac": 0.01, "Zr": 0.19}, "threshold_shift_V": -0.404, "largest_force_left_eV_per_angstrom": 0.085, "dopants": {"Ac": {"effective_coordination_number": 5.9, "oxygen_bond_angstrom": 2.56, "share_of_its_oxygens_on_Si": 0.52, "share_of_its_oxygens_on_Hf": 0.38}, "Zr": {"effective_coordination_number": 5.29, "oxygen_bond_angstrom": 2.086, "share_of_its_oxygens_on_Si": 0.35, "share_of_its_oxygens_on_Hf": 0.55}}, "Si_O_Si_bridges": 42, "oxygens_on_one_Si": 12, "O_O_bonds": 0}, "structure_from_the_learned_potentials": {"cell_angstrom": [10.5, 10.5, 29.0], "elements": "O O O O O O Si O O O O Si O Si O O O O O O Si Si O O O Si O O Si Si O O Si O O O Si Si O O O Si O Si O Si O O O O O Si Si Si O O Si Si O Si O Si O Si O O O Si O O O Si O Hf Hf O O Hf O Hf Hf O O Hf O O Hf O O O O O Hf Hf Hf O O O O O O Hf O Hf O O O Hf O Hf O Hf Hf Hf O O Hf O O O O O O Hf O O O O O O O O Hf O O O Hf Hf O O Hf Hf O O Ac O O O Zr O O Zr O O O Ac O Zr Zr O Ac O O O O Ac", "tags": "0111001010010010101010111001010000101100101101000110011100100100110111011222112211222222211111112221222212221112211111212111122211211221212221111111111111111111111111", "positions_angstrom": [[5.513, 0.102, 5.371], [9.489, 0.729, 9.649], [8.949, 3.216, 13.753], [6.03, 7.181, 10.236], [1.048, 9.253, 6.135], [4.401, 6.578, 8.259], [4.379, 3.312, 9.52], [0.268, 1.223, 5.33], [6.527, 3.856, 12.505], [9.171, 1.807, 7.316], [7.974, 6.078, 5.202], [7.343, 3.506, 13.895], [6.774, 4.021, 6.18], [9.333, 6.546, 7.944], [7.794, 6.998, 11.981], [2.059, 8.61, 8.448], [10.246, 6.655, 11.938], [5.366, 3.629, 8.262], [9.251, 6.602, 9.56], [2.837, 3.448, 8.822], [4.991, 7.765, 9.172], [8.251, 4.642, 5.98], [5.333, 6.194, 12.578], [3.622, 2.566, 15.345], [7.23, 4.738, 14.974], [6.03, 10.327, 8.385], [4.247, 4.987, 6.217], [6.8, 0.002, 9.86], [10.263, 1.562, 8.469], [2.355, 8.832, 9.981], [8.074, 7.434, 7.389], [4.642, 2.486, 5.963], [9.298, 1.867, 5.696], [9.106, 3.44, 5.258], [9.724, 7.591, 15.977], [2.879, 0.58, 5.87], [6.234, 7.37, 11.824], [1.297, 6.282, 11.532], [4.71, 0.629, 7.844], [7.489, 8.835, 5.275], [5.657, 8.718, 12.479], [4.408, 0.924, 6.254], [1.67, 7.577, 10.65], [1.604, 0.924, 11.677], [7.22, 0.104, 7.332], [5.098, 4.61, 12.182], [5.75, 8.758, 8.148], [9.016, 5.047, 7.37], [2.831, 7.26, 6.314], [8.953, 8.919, 10.707], [1.846, 10.22, 10.607], [1.318, 0.357, 6.25], [1.547, 7.996, 7.041], [1.537, 3.498, 9.848], [2.27, 6.342, 12.789], [1.352, 4.934, 10.597], [7.268, 7.373, 5.955], [4.265, 6.544, 6.637], [1.199, 3.054, 17.135], [5.257, 3.793, 6.649], [1.049, 0.831, 7.787], [3.417, 4.072, 14.723], [5.643, 7.14, 5.995], [7.098, 10.354, 5.72], [4.619, 4.521, 10.651], [3.98, 8.692, 10.093], [0.276, 7.023, 7.323], [8.377, 10.434, 10.524], [4.017, 3.966, 13.193], [0.229, 3.02, 9.022], [8.124, 0.929, 5.058], [9.074, 7.31, 11.015], [1.98, 4.014, 20.271], [0.509, 1.665, 23.511], [0.51, 6.92, 23.51], [5.762, 2.818, 23.933], [1.896, 0.155, 16.656], [2.567, 6.427, 17.6], [9.263, 8.07, 23.934], [9.26, 9.505, 22.406], [0.577, 5.478, 19.833], [2.148, 7.162, 15.79], [2.254, 8.068, 23.936], [7.509, 6.922, 23.515], [7.509, 0.416, 21.925], [4.009, 0.416, 21.923], [2.26, 4.254, 22.413], [5.76, 8.07, 23.942], [9.26, 5.628, 23.883], [4.338, 9.483, 17.569], [6.994, 10.183, 17.654], [5.863, 7.034, 20.026], [5.771, 8.375, 18.38], [0.03, 1.401, 17.253], [7.459, 10.497, 19.735], [1.651, 8.391, 17.962], [7.513, 3.142, 22.118], [4.01, 5.667, 21.928], [0.513, 5.659, 21.93], [6.615, 7.616, 16.43], [0.511, 3.133, 22.12], [4.009, 6.918, 23.514], [5.757, 0.378, 23.88], [2.258, 9.503, 22.404], [3.859, 1.562, 18.423], [0.509, 8.383, 22.111], [2.262, 5.626, 23.884], [5.761, 4.259, 22.408], [6.209, 3.636, 17.295], [2.832, 10.323, 18.519], [5.881, 4.364, 20.189], [5.759, 9.506, 22.41], [9.263, 4.256, 22.412], [7.585, 3.563, 18.808], [4.337, 10.482, 14.751], [9.114, 4.615, 20.092], [2.451, 2.935, 18.64], [7.537, 5.613, 18.172], [2.258, 2.815, 23.941], [7.831, 8.244, 18.802], [4.01, 3.141, 22.124], [3.508, 4.599, 18.197], [9.914, 7.169, 19.888], [4.401, 5.66, 19.843], [1.213, 1.185, 18.925], [9.258, 0.375, 23.878], [4.011, 8.39, 22.125], [0.509, 0.409, 21.926], [5.776, 9.607, 20.131], [6.979, 1.825, 19.382], [7.508, 5.668, 21.93], [0.112, 1.497, 15.219], [7.864, 6.524, 19.934], [9.26, 2.818, 23.938], [5.758, 5.628, 23.882], [0.739, 5.548, 17.821], [7.51, 1.672, 23.507], [0.308, 8.926, 19.538], [7.509, 8.39, 22.123], [2.258, 0.373, 23.876], [4.009, 1.668, 23.509], [8.266, 8.857, 16.585], [6.811, 2.006, 14.31], [9.297, 9.914, 20.31], [5.577, 1.336, 16.535], [1.747, 9.369, 14.354], [4.636, 6.703, 17.893], [9.971, 9.809, 17.594], [6.107, 5.5, 16.509], [1.684, 2.371, 10.998], [2.118, 9.462, 20.216], [0.886, 8.741, 16.062], [0.262, 0.759, 12.568], [9.004, 2.715, 17.585], [4.337, 5.271, 15.435], [5.42, 0.745, 12.244], [2.891, 0.885, 12.686], [9.176, 1.099, 13.778], [2.548, 0.752, 14.718], [1.864, 4.431, 14.795], [3.63, 7.756, 13.969], [4.704, 1.985, 10.371], [2.4, 6.543, 19.668], [8.491, 10.149, 15.066], [8.049, 0.59, 11.985], [10.311, 4.615, 15.694]]}, "structure_after_r2SCAN": {"cell_angstrom": [10.5, 10.5, 29.0], "elements": "O O O O O O Si O O O O Si O Si O O O O O O Si Si O O O Si O O Si Si O O Si O O O Si Si O O O Si O Si O Si O O O O O Si Si Si O O Si Si O Si O Si O Si O O O Si O O O Si O Hf Hf O O Hf O Hf Hf O O Hf O O Hf O O O O O Hf Hf Hf O O O O O O Hf O Hf O O O Hf O Hf O Hf Hf Hf O O Hf O O O O O O Hf O O O O O O O O Hf O O O Hf Hf O O Hf Hf O O Ac O O O Zr O O Zr O O O Ac O Zr Zr O Ac O O O O Ac", "tags": "0111001010010010101010111001010000101100101101000110011100100100110111011222112211222222211111112221222212221112211111212111122211211221212221111111111111111111111111", "positions_angstrom": [[5.513, 0.102, 5.371], [9.493, 0.688, 9.619], [9.002, 2.814, 13.663], [6.059, 7.075, 10.204], [1.048, 9.253, 6.135], [4.401, 6.578, 8.259], [4.375, 3.245, 9.494], [0.268, 1.223, 5.33], [6.634, 3.52, 12.347], [9.171, 1.807, 7.316], [7.974, 6.078, 5.202], [7.398, 3.131, 13.761], [6.774, 4.021, 6.18], [9.333, 6.546, 7.944], [7.899, 6.86, 11.925], [2.059, 8.61, 8.448], [10.372, 6.657, 11.916], [5.366, 3.629, 8.262], [9.306, 6.523, 9.548], [2.837, 3.448, 8.822], [5.033, 7.741, 9.176], [8.251, 4.642, 5.98], [5.524, 5.922, 12.564], [3.702, 2.13, 15.242], [7.268, 4.356, 14.827], [6.03, 10.327, 8.385], [4.247, 4.987, 6.217], [6.831, -0.055, 9.84], [10.263, 1.562, 8.469], [2.422, 8.829, 9.964], [8.074, 7.434, 7.389], [4.642, 2.486, 5.963], [9.298, 1.867, 5.696], [9.106, 3.44, 5.258], [9.792, 7.098, 15.799], [2.879, 0.58, 5.87], [6.326, 7.164, 11.795], [1.416, 6.241, 11.509], [4.71, 0.629, 7.844], [7.489, 8.835, 5.275], [5.745, 8.487, 12.479], [4.408, 0.924, 6.254], [1.807, 7.582, 10.699], [1.637, 0.883, 11.624], [7.22, 0.104, 7.332], [5.222, 4.36, 12.131], [5.75, 8.758, 8.148], [9.016, 5.047, 7.37], [2.831, 7.26, 6.314], [9.007, 8.832, 10.626], [1.909, 10.244, 10.499], [1.318, 0.357, 6.25], [1.547, 7.996, 7.041], [1.54, 3.483, 9.842], [2.443, 6.131, 12.705], [1.357, 4.942, 10.515], [7.268, 7.373, 5.955], [4.265, 6.544, 6.637], [1.324, 2.496, 17.01], [5.257, 3.793, 6.649], [1.049, 0.831, 7.787], [3.486, 3.63, 14.618], [5.643, 7.14, 5.995], [7.098, 10.354, 5.72], [4.658, 4.417, 10.635], [4.051, 8.713, 10.08], [0.276, 7.023, 7.323], [8.412, 10.337, 10.47], [4.198, 3.615, 13.131], [0.222, 3.007, 9.03], [8.124, 0.929, 5.058], [9.173, 7.24, 10.995], [2.087, 3.431, 20.116], [0.62, 1.044, 23.342], [0.621, 6.299, 23.34], [5.873, 2.197, 23.764], [1.965, -0.366, 16.54], [2.668, 5.886, 17.422], [9.374, 7.449, 23.765], [9.371, 8.884, 22.236], [0.691, 4.901, 19.658], [2.234, 6.708, 15.655], [2.365, 7.446, 23.766], [7.62, 6.3, 23.345], [7.62, -0.205, 21.756], [4.12, -0.205, 21.753], [2.371, 3.633, 22.243], [5.871, 7.448, 23.773], [9.371, 5.006, 23.714], [4.414, 8.894, 17.406], [7.05, 9.607, 17.528], [5.976, 6.459, 19.891], [5.868, 7.824, 18.24], [0.131, 0.873, 17.16], [7.567, 9.918, 19.574], [1.716, 7.848, 17.812], [7.624, 2.521, 21.949], [4.12, 5.046, 21.758], [0.624, 5.038, 21.761], [6.696, 7.087, 16.306], [0.622, 2.512, 21.951], [4.12, 6.297, 23.345], [5.868, -0.243, 23.71], [2.369, 8.882, 22.235], [3.973, 0.981, 18.266], [0.62, 7.762, 21.942], [2.373, 5.004, 23.715], [5.872, 3.637, 22.239], [6.336, 3.095, 17.124], [2.93, 9.757, 18.366], [5.963, 3.768, 20.033], [5.87, 8.885, 22.241], [9.374, 3.635, 22.242], [7.681, 3.008, 18.653], [4.32, 10.074, 14.594], [9.222, 4.035, 19.928], [2.587, 2.371, 18.486], [7.612, 5.071, 18.044], [2.368, 2.194, 23.771], [7.936, 7.688, 18.658], [4.121, 2.52, 21.954], [3.626, 4.039, 18.056], [10.034, 6.59, 19.726], [4.503, 5.094, 19.685], [1.326, 0.628, 18.809], [9.369, -0.246, 23.709], [4.121, 7.768, 21.956], [0.62, -0.212, 21.757], [5.884, 9.032, 19.992], [7.118, 1.248, 19.198], [7.619, 5.047, 21.761], [0.207, 1.038, 15.12], [7.972, 5.97, 19.783], [9.371, 2.196, 23.768], [5.869, 5.006, 23.713], [0.868, 4.989, 17.66], [7.621, 1.051, 23.338], [0.417, 8.356, 19.38], [7.62, 7.768, 21.954], [2.369, -0.248, 23.707], [4.12, 1.047, 23.339], [8.343, 8.348, 16.419], [6.834, 1.652, 14.187], [9.394, 9.313, 20.157], [5.676, 0.799, 16.38], [1.782, 8.982, 14.212], [4.723, 6.16, 17.78], [10.037, 9.278, 17.448], [6.16, 4.985, 16.41], [1.672, 2.367, 11.014], [2.238, 8.872, 20.066], [0.957, 8.237, 15.89], [0.298, 0.567, 12.466], [9.125, 2.208, 17.435], [4.335, 4.822, 15.42], [5.418, 0.578, 12.158], [2.898, 0.801, 12.647], [9.214, 0.714, 13.71], [2.519, 0.375, 14.618], [1.922, 3.935, 14.589], [3.852, 7.491, 13.984], [4.686, 1.887, 10.286], [2.495, 5.967, 19.51], [8.52, 9.729, 14.975], [8.08, 0.397, 11.954], [10.372, 4.086, 15.554]]}, "run_times": ["melt and quench of 2 cells with the learned potential PET-MAD, 64 runs (166 atoms): 3,029 to 5,940 s each on 4 vCPUs (AMD EPYC, Intel Xeon).", "r²SCAN relaxation, 128 runs (166 atoms): 300 to 3,095 s each on 16 vCPUs (AMD EPYC, Intel Xeon).", "HSE06 single point, 4 runs (166 atoms): 790 to 1,558 s each on 16 vCPUs (AMD EPYC, Intel Xeon)."]}